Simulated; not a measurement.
{"formula": "ScAgZn4", "space_group": "P6/mmm", "property": "electric field gradients and quadrupole couplings", "method": {"name": "r²SCAN", "program": "dft", "known_error": "In our tests on 74 crystals, 83 quadrupole couplings of various elements lay typically 10% from the measured ones, and within 25% four times in five, though small ones can be far off."}, "notes": ["The gradients are for atoms at rest. Vzz is the tensor's principal value of largest size. A coupling is the size of eQVzz/h, for the isotope's tabulated quadrupole moment Q (Stone, IAEA, INDC(NDS)-0833, 2021)."], "caution": "Some of these results are doubtful; see the notes after them.", "values": {"sites": {"Sc": {"Vzz_1e21_V_per_m2": -2.31, "asymmetry": 0.0, "Vzz_axis": "along c (towards a neighbouring Ag)", "isotope": "45Sc", "quadrupole_coupling_size_MHz": 12.3, "highest_NQR_line_MHz": 2.63}, "Ag": {"Vzz_1e21_V_per_m2": -4.42, "asymmetry": 0.0}, "Zn": {"Vzz_1e21_V_per_m2": 4.99, "asymmetry": 0.0, "isotope": "67Zn", "quadrupole_coupling_size_MHz": 14.7, "highest_NQR_line_MHz": 4.41}}}, "structure": {"cell": {"a": 4.338, "c": 5.909}, "sites": [["Sc", "1a", 0, 0, 0], ["Ag", "1b", 0, 0, 0.5], ["Zn", "4h", "1/3", "2/3", 0.2565]], "relaxed_in": "r²SCAN", "starting_structure": "a calculated one from the Alexandria database"}, "ground_state": {"method": "r²SCAN", "program": "dft", "energy_above_hull_meV_per_atom": 23, "magnetic_order": "none"}, "notes_on_the_results": {"notes": ["At Ag and Zn, a coarser mesh of k-points may change the gradient by up to a quarter, or by 0.04 × 10²¹ V/m² where it is small."]}, "run_times": {"this_property": ["r²SCAN single point with electric field gradients, 2 runs (6 atoms): 16 s (2,475 k-points) and 27 s (5,054 k-points) on 4 vCPUs (AMD EPYC)."]}}